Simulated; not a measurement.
{"formula": "Cs2SeCl4", "space_group": "I4/mmm", "property": "Bader charges", "method": {"name": "r²SCAN+rVV10, with Bader's analysis of the density", "program": "our DFT code", "known_error": "In our tests on over 100 crystals, our DFT code's and VASP's mean charges of an element differed by 0.01 e in the median, and by about 0.3 e at most, in perchlorates, where our DFT code's match a calculation with all the electrons."}, "notes": ["A Bader charge is not an oxidation state: in a salt it's usually smaller, and in an alloy it also counts how the atoms share the space.", "Our own script averages the atoms' charges, and gives any maximum of the density on a bond between two like atoms of a non-metal or metalloid to those atoms.", "The remaining notes are on the crystal's structure and ground state.", "The gap of a halide in r²SCAN+rVV10 is typically 25 to 35% too narrow, by our tests."], "values": {"mean_charges_e": {"Cs": 0.87, "Se": 0.59, "Cl": -0.58}, "mean_basin_volumes_Å3": {"Cs": 37.5, "Se": 26.8, "Cl": 32.6}}, "structure": {"cell": {"a": 7.38, "c": 9.34}, "sites": [["Cs", "4d", 0, 0.5, 0.25], ["Se", "2a", 0, 0, 0], ["Cl", "8h", 0.2362, 0.2362, 0]], "relaxed_in": "r²SCAN+rVV10", "starting_structure": "a calculated one from the Alexandria database"}, "ground_state": {"method": "r²SCAN+rVV10", "program": "our DFT code", "energy_above_hull_meV_per_atom": 58, "magnetic_order": "none"}, "notes_on_the_results": {"notes": ["The basins leave out 9% of the cell, where the density is under 0.001 electrons per bohr³."]}, "run_times": {"this_property": ["Our DFT code, r²SCAN+rVV10 single point with Bader charges (7 atoms, 144 k-points): 23 s on 4 vCPUs (Intel Xeon)."]}}